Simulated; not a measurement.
{"formula": "V2Co3Ni", "space_group": "Cmmm", "property": "relaxed structure and formation energy", "method": {"name": "r²SCAN", "program": "dft", "known_error": "On magnetic metals in our tests, it missed measured formation enthalpies by 0.08 eV per atom and volumes by 2% on average. Its competing phases and elements may have used any of our builds. Put on one zero, their energies agreed within 0.13 meV per atom in nine of ten, but about one magnetic run in fifty ended in another state."}, "notes": ["A learned potential took the relaxation's first steps, and DFT finished it. No distortion of lower symmetry was looked for, except any that an order of spins or orbitals brings, so the crystal may be unstable against one.", "The hull is built from a list of measured and predicted phases of these elements, in the same method. Most of those were relaxed by a learned potential and then loosely by DFT, which in a few left the potential's cell as it was.", "In our tests the cohesive energies of 22 transition metals missed by 0.4 eV per atom on average, and a compound carries its elements' errors in proportion.", "The states at the Fermi level are averaged over about 0.1 eV.", "A label such as Co1 counts that element's sites, in the structure's order.", "The formation energy is relative to bcc V, ferromagnetic fcc Co (lower in r²SCAN than its usual form) and ferromagnetic fcc Ni.", "Our list of phases has no other structure of this formula, so none was compared.", "r²SCAN puts the magnetic metals Cr, Fe and Co too low in energy beside many of their compounds, so one that has been made can seem unstable, most of all where that element is among its competing phases. In our tests, the formation energies of CoSb, Co₂P, Zr₂Co, HfCo₂, FeGe, FeSi and Cr₃Si lay about 0.1 to 0.2 eV per atom above measured ones, but those of Pt's alloys with Cr or Fe (CrPt₃, FePt, FePt₃ and Fe₃Pt) lay about as far below.", "r²SCAN can give a metal moments that are too large, or that the real one lacks, and can choose the wrong order."], "structure": {"cell": {"a": 3.634, "b": 10.997, "c": 3.339}, "sites": [["V", "4i", 0, 0.3416, 0], ["Co", "2c", 0.5, 0, 0.5], ["Co", "4j", 0, 0.1649, 0.5], ["Ni", "2a", 0, 0, 0]], "relaxed_in": "r²SCAN", "before_relaxation": {"source": "a calculated one from the Alexandria database", "space_group": "Cmmm", "cell": {"a": 3.617, "b": 10.946, "c": 3.414}, "sites": [["V", "4i", 0, 0.341, 0], ["Co", "2c", 0.5, 0, 0.5], ["Co", "4j", 0, 0.1662, 0.5], ["Ni", "2a", 0, 0, 0]]}}, "values": {"formation_energy_eV_per_atom": -0.047, "energy_above_hull_meV_per_atom": 89, "cohesive_energy_eV_per_atom": 4.74, "band_gap_eV": 0.0, "states_at_fermi_level_per_eV_per_atom": 0.79, "unenhanced_sommerfeld_coefficient_mJ_per_K2_per_mol_of_atoms": 1.86, "density_g_per_cm3": 8.4, "volume_Å3_per_atom": 11.12, "magnetic_order": "antiferromagnetic", "kind_of_order_is_decided_in_this_method": true, "net_moment_μB_per_formula_unit": 0.0, "dimensions_of_bonding": 3, "is_polar": false, "nearest_neighbours_Å": {"V–Co": 2.41, "Co–Ni": 2.47}, "neighbours": {"V": "8 Co (2 at 2.41, 4 at 2.47 and 2 at 2.56 Å), 2 Ni at 2.52 Å and 2 V at 2.71 Å [cuboctahedron]", "Co1": "4 V at 2.41 Å, 4 Ni at 2.47 Å and 4 Co at 2.57 Å [cuboctahedron]", "Co2": "2 Ni at 2.47 Å, 6 V (4 at 2.47 and 2 at 2.56 Å) and 4 Co (2 at 2.57 and 2 at 2.61 Å) [cuboctahedron]", "Ni": "8 Co at 2.47 Å and 4 V at 2.52 Å [cuboctahedron]"}, "shortest_distances_of_other_pairs_Å": {"Ni–Ni": 3.34}, "lowest_mixture_of_other_formulas": [{"formula": "VCo", "space_group": "Pm-3m", "share_of_atoms": 0.556, "formation_energy_eV_per_atom": -0.155, "structure_is_from": "the Materials Project"}, {"formula": "VNi3", "space_group": "I4/mmm", "share_of_atoms": 0.222, "formation_energy_eV_per_atom": -0.223, "structure_is_from": "the Materials Project"}, {"formula": "Co", "share_of_atoms": 0.222}], "energy_above_that_mixture_meV_per_atom": 89}, "run_times": {"relaxation_and_ground_state": ["The learned potential PET-OMat, first guess at the structure, which DFT may not use (6 atoms): 7 s on 4 vCPUs (AMD EPYC).", "r²SCAN single point, 23 runs: from 9 s (6 atoms, 160 k-points, spin-polarised) to 67 s (12 atoms, 324 k-points, spin-polarised, light settings) on 4 vCPUs, summing to 11 min.", "r²SCAN single point, 11 runs (spin-polarised): from 11 s (6 atoms, 1,536 k-points) to 72 s (12 atoms, 378 k-points, light settings) on 16 vCPUs (AMD EPYC), summing to 4.5 min.", "r²SCAN relaxation, 6 runs (spin-polarised): from 12 s (6 atoms, 576 k-points, 6 steps) to 58 s (12 atoms, 288 k-points, 8 steps) on 16 vCPUs, summing to 3.4 min.", "r²SCAN single point (12 atoms, 324 k-points, spin-polarised, light settings): 7.2 min on 4 vCPUs (AMD EPYC).", "r²SCAN single point with band energies (12 atoms, 768 k-points, bands at 447 k-points, spin-polarised): 72 s on 16 vCPUs (AMD EPYC).", "Together these used 3.7 vCPU-hours."]}}